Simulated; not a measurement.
{"formula": "K3Ca2PaSe6", "space_group": "C2/m", "property": "electric field gradients and quadrupole couplings", "method": {"name": "r²SCAN+rVV10", "program": "dft", "known_error": "In our tests on 74 crystals, 83 quadrupole couplings of various elements lay typically 10% from the measured ones, and within 25% four times in five, though small ones can be far off."}, "notes": ["The gradients are for atoms at rest. Vzz is the tensor's principal value of largest size. A coupling is the size of eQVzz/h, for the isotope's tabulated quadrupole moment Q (Stone, IAEA, INDC(NDS)-0833, 2021). A site's number counts its element's sites in the structure's order. The gradients are calculated with harder PAW data than usual, which can change the gradients at elements other than Pa by about a tenth.", "Spin–orbit coupling is left out, which can move the gradients at and beside Pa. In our tests it moved some heavy elements' by next to nothing, and Bi's in Bi₂Se₃ by over half.", "The remaining notes are on the crystal's structure and ground state.", "Few compounds of Pa have been made, so a missing competing phase is likelier than usual.", "The gap in r²SCAN+rVV10 is typically 20 to 30% too narrow, by our tests.", "With spin–orbit coupling a gap in r²SCAN+rVV10 is usually too narrow, so it needn't be nearer the real one than the gap without."], "caution": "Some of these results are doubtful; see the notes after them.", "values": {"sites": {"K1": {"Vzz_1e21_V_per_m2": -1.68, "asymmetry": 0.4, "isotope": "39K", "quadrupole_coupling_size_MHz": 2.46, "highest_NQR_line_MHz": 1.26}, "K2": {"Vzz_1e21_V_per_m2": -1.43, "asymmetry": 0.04, "isotope": "39K", "quadrupole_coupling_size_MHz": 2.08, "highest_NQR_line_MHz": 1.04}, "Ca": {"Vzz_1e21_V_per_m2": 0.63, "asymmetry": 0.12, "isotope": "43Ca", "quadrupole_coupling_size_MHz": 0.622, "highest_NQR_line_MHz": 0.133}, "Pa": {"Vzz_1e21_V_per_m2": 5.04, "asymmetry": 0.06, "Vzz_axis": "at 55° to its shortest bond (to Se)"}, "Se1": {"Vzz_1e21_V_per_m2": -0.39, "asymmetry": 0.65}, "Se2": {"Vzz_1e21_V_per_m2": -0.5, "asymmetry": 0.93}}}, "structure": {"cell": {"a": 7.34, "b": 12.706, "c": 7.909, "beta": 108}, "sites": [["K", "2a", 0, 0, 0], ["K", "4g", 0, 0.328, 0], ["Ca", "4h", 0, 0.1661, 0.5], ["Pa", "2d", 0, 0.5, 0.5], ["Se", "4i", 0.2555, 0, 0.7095], ["Se", "8j", 0.2272, 0.3421, 0.7082]], "relaxed_in": "r²SCAN+rVV10", "starting_structure": "a calculated one from the Alexandria database"}, "ground_state": {"method": "r²SCAN+rVV10", "program": "dft", "energy_above_hull_meV_per_atom": 0, "magnetic_order": "none"}, "notes_on_the_results": {"notes": ["Where the asymmetry is near 1, Vzz's sign and axis say little."]}, "run_times": {"this_property": ["r²SCAN+rVV10 single point with electric field gradients (12 atoms, 5×5×5 k-mesh, 800 eV cutoff): 40 s on 16 vCPUs (AMD EPYC)."]}}